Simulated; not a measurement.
{"formula": "Sr2LaTaN4", "space_group": "Pmn2_1", "property": "second-order optical susceptibility", "method": {"name": "r²SCAN perturbation theory to third order, for the electrons at low frequency with the ions held", "program": "The DFT code, with our own scripts for the figures over directions", "known_error": "In our tests on 17 crystals with gaps over 1.5 eV in r²SCAN, a main entry was typically 15% from the one measured with infrared light and at worst 3 times it, in NaNO₂, and small entries were far rougher."}, "notes": ["The response has local fields but no excitons, and keeps r²SCAN's own gap, which is about 2.1 eV on its k-mesh, though a mesh can miss the band edges.", "d is half of χ⁽²⁾, in Voigt's notation with x, y and z along a, b and c. Symmetry, and Kleinman's at low frequency, gives the entries that aren't listed, and all change sign in the inverted crystal.", "A powder's d is Kurtz and Perry's root mean square over orientations, which ignores phase matching. The largest d is a size, without its sign.", "The values leave out spin–orbit coupling.", "The remaining notes are on the crystal's structure and ground state.", "The gap in r²SCAN is typically 20 to 30% too narrow, by our tests."], "structure": {"cell": {"a": 7.745, "b": 7.073, "c": 5.701}, "sites": [["Sr", "4b", 0.2449, 0.167, 0], ["La", "2a", 0, 0.3609, 0.4941], ["Ta", "2a", 0, 0.6735, 0.9721], ["N", "2a", 0, 0.405, 0.0621], ["N", "2a", 0, 0.6662, 0.6345], ["N", "4b", 0.2183, 0.8053, 0.0495]], "relaxed_in": "r²SCAN", "starting_structure": "a calculated one from the Alexandria database"}, "values": {"powder_d_pm_per_V": 9.02, "largest_d_with_pump_and_harmonic_polarised_alike_pm_per_V": 19.2, "light_polarised_for_that_d": "along c", "d_pm_per_V": {"d33": -19.2, "d32": 7.74, "d31": 6.28}, "refractive_indices_for_light_polarised": {"along a": 2.361, "along b": 2.228, "along c": 2.331}, "miller_ratio_pm_per_V": 0.112}, "ground_state": {"method": "r²SCAN", "program": "dft", "energy_above_hull_meV_per_atom": 18, "magnetic_order": "none"}, "notes_on_the_results": {"notes": ["Miller's ratio is the powder's d over the cube of the mean linear susceptibility. The run bounds its own numerical error at 0.01 pm/V in an entry of d."]}, "run_times": {"this_property": ["r²SCAN DFPT Raman tensors and χ⁽²⁾ with their ground state (16 atoms, 48 k-points, further k-points of its own for the field's response): 2.7 min on 16 vCPUs (AMD EPYC)."]}}